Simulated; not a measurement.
{"formula": "Mg3Ag", "space_group": "P6_3/mmc", "property": "orbital make-up of the electronic states", "method": {"name": "r²SCAN, with Löwdin's projections of the states", "program": "our DFT code", "known_error": "In our tests on 61 crystals, our DFT code and VASP agreed within 0.05 eV on a centre and 1 point on a share nine times in ten, but another choice of orbitals often changes a share by 10 to 60% of itself, and typically moves a centre by 0.1 eV, or by 0.3 for an early metal's d and 0.7 for a metal's p."}, "notes": ["Our DFT code projects the states on free atoms' orbitals, made orthogonal by Löwdin's method, and our own script averages over energy, so counts and shares are approximate.", "A shell's centre is the mean energy of the middle 80% of its filled states, over all its element's atoms, and its marks are the means around their 10% and 90% points. Its count includes its share of the bonds, so a formally empty shell has one too.", "Energies are from the Fermi level, and states are counted down to −12 eV. A shell may have gaps between its marks, so its centre is a mean and needn't be a level. Weight in a distant band can pull a mark far out, and the centre too.", "Densities of states are of both spins, and are converged to about 5%, except beside narrow peaks and in dips. Those at the Fermi level are averaged over about 0.1 eV, so beside a steep edge they take in its tail."], "caution": "Some of these results are doubtful; see the notes after them.", "structure": {"cell": {"a": 6.132, "c": 4.864}, "sites": [["Mg", "6h", 0.8287, 0.6574, 0.25], ["Ag", "2c", "1/3", "2/3", 0.25]], "relaxed_in": "r²SCAN", "starting_structure": "a calculated one from the Materials Project"}, "values": {"filled_shells": {"Ag 4d": {"electrons_per_atom": 9.9, "centre_eV": -5.28, "lower_mark_eV": -5.6, "upper_mark_eV": -4.8}}, "states_at_the_fermi_level_per_eV_per_atom": 0.29, "mean_states_per_eV_per_atom_in_ranges_from_the_fermi_level": {"−1.5 to 0 eV": 0.34, "−0.3 to 0 eV": 0.31, "0 to 0.3 eV": 0.28, "0 to 1.5 eV": 0.28}, "shares_at_the_fermi_level_percent": {"Ag 4d": 2, "the rest": 98}, "states_at_the_fermi_level_per_eV_per_atom_of_its_element": {"Ag 4d": 0.022}}, "ground_state": {"method": "r²SCAN", "program": "our DFT code", "energy_above_hull_meV_per_atom": 20, "magnetic_order": "none"}, "notes_on_the_results": {"notes": ["Within 1.5 eV of the Fermi level the density of states, per eV and atom and averaged over about 0.1 eV, is highest (0.42) at the upper end of that range. Within 1.5 eV of the Fermi level it is lowest (0.22) at +0.95 eV.", "The rest of the states lies in shells that aren't named, such as most elements' outer s, or in no orbital, as between the atoms. At the Fermi level it is so large that the named shells are a poor description. Most metals' empty p shells aren't projected on, so their neighbours' counts and shares take in part of that weight.", "The remaining notes are on the crystal's structure and ground state.", "Another structure of this formula, one built by analogy with a form of Mg₃Au, in space group P-3c1, lies 14 meV per atom below the crystal."]}, "run_times": {"this_property": ["Our DFT code, r²SCAN single point with density of states (8 atoms, 7×7×7 k-mesh, 2,366-point k-mesh for the density of states): 34 s on 4 vCPUs (Intel Xeon)."]}}